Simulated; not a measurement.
{"formula": "NbCoB2", "space_group": "Pnma", "property": "magnetic ground state among collinear orders", "method": {"name": "r²SCAN", "program": "dft", "known_error": "On metals of V to Ni other than oxides and halides in our tests, it told rightly whether a magnet has a net moment or is an antiferromagnet in 82 of 96, made strong magnets' net moments 14% too large on average, and gave moments to 13 of 22 that have no magnetic order. Its competing phases and elements may have used one too. Put on one zero, their energies agreed within 0.13 meV per atom in nine of ten, but about one magnetic run in fifty ended in another state."}, "notes": ["The moments are spins alone, and a site's is that within a sphere whose radius is about 0.4 of its atom's shortest bond.", "A real form can lie above another if it is made at high pressure or temperature. DFT can also misrank two forms, as r²SCAN puts rutile above anatase, and hcp Co above bcc.", "r²SCAN puts the magnetic metals Cr, Fe and Co too low in energy beside many of their compounds, so one that has been made can seem unstable, most of all where that element is among its competing phases.", "r²SCAN can give a metal moments that are too large, or that the real one lacks, and can choose the wrong order."], "caution": "Some of these results are doubtful; see the notes after them.", "values": {"magnetic_order": "antiferromagnetic", "kind_of_order_is_decided_in_this_method": true, "net_moment_μB_per_formula_unit": 0.0, "site_moments_μB": {"Co": [1.12, -1.12]}, "list_of_orders": [{"order": "the ground state's order (spins opposed in none of the Co–Co pairs at 2.42 Å and all at 3.77 Å)", "energy_meV_per_magnetic_atom": -17.3}, {"order": "spins opposed in none of the Co–Co pairs at 2.42 Å and half at 3.77 Å", "energy_meV_per_magnetic_atom": -7.8}, {"order": "parallel spins", "energy_meV_per_magnetic_atom": 0}, {"order": "spins opposed in half of the Co–Co pairs at 2.42 Å and half at 3.77 Å", "energy_meV_per_magnetic_atom": 9.3}, {"order": "spins opposed in all of the Co–Co pairs at 2.42 Å and all at 3.77 Å (0.9 μB on Co)", "energy_meV_per_magnetic_atom": 26}]}, "structure": {"cell": {"a": 6.061, "b": 3.082, "c": 8.213}, "sites": [["Nb", "4c", 0.1328, 0.25, 0.1323], ["Co", "4c", 0.4956, 0.25, 0.8871], ["B", "4c", 0.168, 0.25, 0.8302], ["B", "4c", 0.2425, 0.25, 0.4226]], "relaxed_in": "r²SCAN", "starting_structure": "a measured one from the Crystallography Open Database"}, "ground_state": {"method": "r²SCAN", "program": "dft", "energy_above_hull_meV_per_atom": 18}, "notes_on_the_results": {"notes": ["By their coarse meshes of k-points, the list's energies can be several meV off.", "The crystal lies 18 meV per atom above another structure of this formula, one from our own calculations in space group Pnma too but with its atoms arranged differently.", "Spins are parallel out to 3.08 Å, and opposed in all of the Co–Co pairs at 3.78 Å and in all at 4.87 Å. The spins form alternating (100) layers, 3.0 Å apart.", "This is the lowest state found from 13 collinear starts. The list's distances and energies, per Co, are from rougher runs with fewer k-points, on the structure relaxed from parallel spins. With the two compared states relaxed and with the full k-points, this state lies 18.3 meV per Co below parallel spins. The list leaves out further states, from +26 up."]}}